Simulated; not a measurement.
{"formula": "TiNbAuAl", "space_group": "Pmmm", "property": "relaxed structure and formation energy", "method": {"name": "r²SCAN", "program": "our DFT code", "known_error": "On alloys and other crystals with few anions or none in our tests, it missed measured formation enthalpies by 0.05 eV per atom and volumes by 1.5% on average. Its competing phases and elements may have used any of our builds. Put on one zero, their energies agreed within 0.13 meV per atom in nine of ten, but about one magnetic run in fifty ended in another state."}, "notes": ["A learned potential took the relaxation's first steps, and DFT finished it. No distortion of lower symmetry was looked for, except any that an order of spins or orbitals brings, so the crystal may be unstable against one.", "The values with spin–orbit coupling rest on a further run, with no atom moved and the spins started along c. All the others leave it out. In our tests on six compounds, our DFT code and VASP differed by 0.01 eV per atom on average in the coupling's effect on the formation energy.", "The hull is built from a list of measured and predicted phases of these elements, in the same method. Most of those were relaxed by a learned potential and then loosely by DFT, which in a few left the potential's cell as it was.", "In our tests the cohesive energies of 22 transition metals missed by 0.4 eV per atom on average, and a compound carries its elements' errors in proportion.", "The states at the Fermi level are averaged over about 0.1 eV.", "Our list of phases has no other structure of this formula, so none was compared."], "caution": "Some of these results are doubtful; see the notes after them.", "structure": {"cell": {"a": 3.796, "b": 4.113, "c": 4.24}, "sites": [["Ti", "1a", 0, 0, 0], ["Nb", "1f", 0.5, 0.5, 0], ["Au", "1d", 0.5, 0, 0.5], ["Al", "1g", 0, 0.5, 0.5]], "relaxed_in": "r²SCAN", "before_relaxation": {"source": "a calculated one from the Alexandria database", "space_group": "Pmmm", "cell": {"a": 3.699, "b": 4.098, "c": 4.408}, "sites": [["Ti", "1a", 0, 0, 0], ["Nb", "1f", 0.5, 0.5, 0], ["Au", "1d", 0.5, 0, 0.5], ["Al", "1g", 0, 0.5, 0.5]]}}, "values": {"formation_energy_eV_per_atom": -0.415, "energy_above_hull_meV_per_atom": 48, "cohesive_energy_eV_per_atom": 4.95, "band_gap_eV": 0.0, "states_at_fermi_level_per_eV_per_atom": 0.68, "unenhanced_sommerfeld_coefficient_mJ_per_K2_per_mol_of_atoms": 1.61, "density_g_per_cm3": 9.15, "volume_Å3_per_atom": 16.55, "magnetic_order": "antiferromagnetic", "kind_of_order_is_decided_in_this_method": true, "net_moment_μB_per_formula_unit": 0.0, "formation_energy_with_spin_orbit_eV_per_atom": -0.442, "band_gap_with_spin_orbit_eV": 0.0, "states_at_fermi_level_with_spin_orbit_per_eV_per_atom": 0.72, "dimensions_of_bonding": 3, "is_polar": false, "nearest_neighbours_Å": {"Au–Al": 2.8, "Ti–Nb": 2.8}, "neighbours": {"Ti": "4 Nb at 2.80 Å, 4 Au at 2.85 Å and 4 Al at 2.95 Å [cuboctahedron]", "Nb": "4 Ti at 2.80 Å, 4 Al at 2.85 Å and 4 Au at 2.95 Å [cuboctahedron]", "Au": "4 Al at 2.80 Å, 4 Ti at 2.85 Å and 4 Nb at 2.95 Å [cuboctahedron]", "Al": "4 Au at 2.80 Å, 4 Nb at 2.85 Å and 4 Ti at 2.95 Å [cuboctahedron]"}, "shortest_distances_of_other_pairs_Å": {"Ti–Ti": 3.8, "Nb–Nb": 3.8, "Au–Au": 3.8, "Al–Al": 3.8}, "lowest_mixture_of_other_formulas": [{"formula": "TiAu", "space_group": "Pmma", "share_of_atoms": 0.333, "formation_energy_eV_per_atom": -0.478, "structure_is_from": "the Materials Project"}, {"formula": "Nb2Al", "space_group": "P4_2/mnm", "share_of_atoms": 0.25, "formation_energy_eV_per_atom": -0.349, "structure_is_from": "the Materials Project"}, {"formula": "Nb2AuAl3", "space_group": "P6_3/mmc", "share_of_atoms": 0.25, "formation_energy_eV_per_atom": -0.522, "structure_is_from": "OQMD"}, {"formula": "Ti2AuAl", "space_group": "P4/mmm", "share_of_atoms": 0.167, "formation_energy_eV_per_atom": -0.519, "structure_is_from": "OQMD"}], "energy_above_that_mixture_meV_per_atom": 48}, "notes_on_the_results": {"notes": ["The formation energy is relative to ω-Ti (lower in r²SCAN than its usual form), bcc Nb, fcc Au and fcc Al.", "DFT often gives a metal weak moments that the real one lacks, so this one's may not be real."]}, "run_times": {"relaxation_and_ground_state": ["The learned potential PET-MAD, first guess at the structure, which DFT may not use (4 atoms): 17 s on 4 vCPUs (AMD EPYC).", "Our DFT code, r²SCAN single point, 13 runs: from 6 s (4 atoms, 490 k-points, light settings) to 28 s (8 atoms, 256 k-points, spin-polarised, light settings) on 4 vCPUs (AMD EPYC), summing to 2.5 min.", "Our DFT code, r²SCAN single point (8 atoms, 1,584 k-points, spin-polarised): 26 s on 16 vCPUs (AMD EPYC).", "Our DFT code, r²SCAN relaxation, 5 runs (6 steps): from 6 s (4 atoms, 560 k-points, spin-polarised) to 49 s (8 atoms, 1,584 k-points, spin-polarised) on 16 vCPUs (AMD EPYC), summing to 99 s.", "Our DFT code, r²SCAN relaxation (4 atoms, 560 k-points, 9 steps): 10 s on 4 vCPUs (AMD EPYC).", "Our DFT code, r²SCAN single point with band energies (8 atoms, 1,584 k-points, bands at 282 k-points, spin-polarised): 24 s on 16 vCPUs (AMD EPYC).", "Our DFT code, r²SCAN single point with density of states (8 atoms, 128 k-points, 1,024-point k-mesh for the density of states, spin-polarised): 15 s on 16 vCPUs (AMD EPYC).", "Our DFT code, r²SCAN+SOC single point with density of states (8 atoms, 128 k-points, 1,024-point k-mesh for the density of states): 28 s on 16 vCPUs (AMD EPYC).", "Together these used 63 vCPU-minutes."]}}